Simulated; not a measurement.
{"film": "amorphous La₂O₃", "gas": "H₂O", "method": "Plane-wave PAW DFT in VASP 6.6.1, at Γ, in fixed periodic cells with one neutral molecule or atom of the gas. The learned potential PET-MAD-S 1.6, with D3, proposed the sites and paths, and chose the optimiser's steps. Any structure here was then relaxed on r²SCAN+rVV10's own forces, with a cutoff of 400 eV and VASP's standard PAW datasets for most non-metals. Those settings also gave the vibrations, and leave multiple bonds such as N₂'s about 1% too long. Energies are single points at those structures, with more accurate datasets and a cutoff of 600 eV, in r²SCAN+rVV10, rev-vdW-DF2, PBE0-D3(BJ) and r²SCAN. The last lacks long-range dispersion, and any of them may prefer another site or path than the first's. Spin is assumed to be absent. Energies have no zero-point or thermal term, unless they say so.", "cells": "The film is modelled by 6 periodic cells, with no surface, which were chosen from 9 for a low energy and a wide gap. First the learned potential PET-MAD-S 1.6 quenched them from the melt at a median of about 400 K/ps, with springs to keep hot anions from pairing. r²SCAN, in an earlier build of our DFT code, then aged each by keeping whichever of over 100 local disturbances lowered it, and r²SCAN+rVV10 relaxed it to zero stress. This case tried 5 of them, with their atoms relaxed again in VASP.", "check_against_measurements": "This case has no verdict of its own. r²SCAN+rVV10's medians, with zero-point energy, were compared with measurements by marks that were set beforehand. For He, Ne, H₂, O₂, Ar and N₂ in plain, melt-quenched amorphous SiO₂ they're 0.07 eV from silica glass's heats of solution on average, and five bind too strongly. That passes the mark of 0.1 eV, but is 64% of their mean size, so it shows little more than that they're small. SiO₂ of ordinary density that was built by bond switching does the same.", "known_errors": "These are in r²SCAN+rVV10, with percentages of the values' mean size. A case's cells scatter by 0.12 eV (33%) on average, as a standard deviation, so a median of five is itself rough. In cells of 22 films, nearly all of light elements, eight k-points, relaxing at the final settings, or single points in a second code (our DFT code) each moved the value by at most 0.006 eV (under 2%) on average, as did eight copies of the cell with one molecule, in the learned potential. A harder search from another seed found a site more than 0.05 eV lower in 1 of 30 cells, by 0.38 eV (57% of that one).", "film_alone": {"atoms_in_a_cell": {"La": 42, "O": 63}, "density_g_per_cm3": 6.2, "median_gap_at_Γ_eV": {"r²SCAN+rVV10": 3.69, "rev-vdW-DF2": 3.25, "PBE0-D3(BJ)": 5.51, "r²SCAN": 3.78}}, "definitions": "A cell's energy of solution is that of moving one molecule or atom from the vacuum to the lowest site found in that cell, and is negative where it binds. The gas has to stay whole, with no new covalent bond, though it may bind to a metal's ion, and H₂O, NH₃, HF and H₂ to any cation. The potential relaxed it from dozens of starts in each cell, and r²SCAN+rVV10 from the lowest few of those. A real film also has rare sites that cells so small lack, which could hold the first of a gas more tightly. The gas's vibrations are harmonic, with the film held. One whose force constant is negative or under 0.05 eV/Å² is listed as soft, and is raised to that wherever it's used. The film's strain energy is that of its atoms as they stand, with the gas taken away, minus the relaxed film's. Two of the film's atoms count as bonded up to 0.33 Å beyond their covalent radii's sum, but not a metal to a metal, Si or Ge, nor two cations that only share an edge. A bond is listed as broken or made only if their distance also changes by more than 0.5 Å.", "cells_with_a_value": 4, "doubts": ["Some of these results are doubtful; see the notes after them."], "free_gas_in_r²SCAN+rVV10": {"bonds_Å": [0.964, 0.965], "wavenumbers_per_cm": [1610, 3790, 3910]}, "median_energy_of_solution_eV": {"r²SCAN+rVV10": -1.14, "rev-vdW-DF2": -0.97, "PBE0-D3(BJ)": -1.1, "r²SCAN": -0.88}, "methods_with_dispersion_agree": {"on_the_sign": true, "spread_eV": 0.17, "as_a_percent_of_r²SCAN+rVV10's": 15}, "r²SCAN+rVV10's_median_with_the_gas's_zero-point_energy_eV": -1.06, "by_cell": {"cell 1": {"energy_above_the_free_gas_eV": {"r²SCAN+rVV10": -1.0, "rev-vdW-DF2": -0.83, "PBE0-D3(BJ)": -0.98, "r²SCAN": -0.74}, "r²SCAN+rVV10": {"zero-point_energy_above_the_free_gas's_eV": 0.08, "gas's_wavenumbers_per_cm": [160, 290, 310, 880, 1090, 1240, 1660, 2370, 2590], "gas's_bonds_Å": [1.024, 1.035], "nearest_contacts_Å": "H···O 1.54, H···O 1.54, H···La 2.55, H···La 2.61, H···La 2.63, O···La 2.70", "gas's_Bader_charge": -0.12, "from_its_centre_to_the_untouched_film's_nearest_atom_Å": 2.51, "film's_largest_move_Å": "O 0.31", "film's_strain_energy_eV": 0.38, "film's_bonds_changed": "none", "gas's_atoms_from_its_centre_Å": "O 0.07 -0.01 0.00; H -0.55 -0.19 -0.79; H -0.55 0.35 0.75", "film's_atoms_within_4_Å_of_that_centre": "O -1.58 -0.24 -1.94; O -1.45 0.63 1.96; La 2.60 -0.94 -0.10; O 1.82 0.00 -2.23; O 2.25 0.76 1.74; La 0.09 1.60 -2.49; La 0.27 -1.10 2.78; O -1.11 -2.48 1.37; La -2.55 -1.78 -0.28; O 1.68 -2.42 1.40; O -1.42 2.97 -1.12; La -3.00 2.12 0.57; O 1.53 3.18 -1.30; O 2.02 -3.06 -1.33; La -0.17 2.49 3.04; La 0.39 -3.97 0.17; O -1.26 -3.45 -1.57"}}, "cell 3": {"energy_above_the_free_gas_eV": {"r²SCAN+rVV10": -1.5, "rev-vdW-DF2": -1.34, "PBE0-D3(BJ)": -1.45, "r²SCAN": -1.26}, "r²SCAN+rVV10": {"zero-point_energy_above_the_free_gas's_eV": 0.07, "gas's_wavenumbers_per_cm": [230, 250, 300, 880, 1050, 1050, 1580, 2380, 2780], "gas's_bonds_Å": [1.015, 1.037], "nearest_contacts_Å": "H···O 1.54, H···O 1.64, O···La 2.59, H···La 2.64, H···La 2.90, H···O 2.90", "gas's_Bader_charge": -0.09, "from_its_centre_to_the_untouched_film's_nearest_atom_Å": 2.64, "film's_largest_move_Å": "O 0.29", "film's_strain_energy_eV": 0.3, "film's_bonds_changed": "none", "gas's_atoms_from_its_centre_Å": "O 0.02 -0.01 -0.06; H -0.51 0.81 0.23; H 0.15 -0.64 0.75", "film's_atoms_within_4_Å_of_that_centre": "O 0.52 -1.58 1.91; O -1.63 2.00 0.21; La 2.40 0.65 -0.86; La -2.30 0.42 -1.66; O -2.01 -1.95 -1.21; O 1.92 2.29 0.82; O 1.73 -1.10 -2.35; La 0.04 -2.83 -2.07; La -0.03 3.28 1.67; O -0.78 1.08 -3.51; O -0.99 1.72 3.24; O -2.77 -0.84 2.63; La -0.71 -0.75 3.82; La 2.85 -1.51 2.30; La -3.20 1.38 1.90"}}, "cell 4": {"energy_above_the_free_gas_eV": {"r²SCAN+rVV10": -0.95, "rev-vdW-DF2": -0.78, "PBE0-D3(BJ)": -0.91, "r²SCAN": -0.7}, "r²SCAN+rVV10": {"zero-point_energy_above_the_free_gas's_eV": 0.09, "gas's_wavenumbers_per_cm": [210, 280, 330, 880, 1000, 1340, 1600, 2380, 2690], "gas's_bonds_Å": [1.021, 1.033], "nearest_contacts_Å": "H···O 1.51, H···O 1.62, H···La 2.50, H···La 2.60, H···O 2.68, O···La 2.74", "gas's_Bader_charge": -0.09, "from_its_centre_to_the_untouched_film's_nearest_atom_Å": 2.45, "film's_largest_move_Å": "O 1.32", "film's_strain_energy_eV": 0.68, "film's_bonds_changed": {"broken": {"La–O": 1}}, "gas's_atoms_from_its_centre_Å": "O 0.01 -0.04 0.05; H -0.80 -0.11 -0.55; H 0.57 0.76 -0.29", "film's_atoms_within_4_Å_of_that_centre": "O 1.27 2.02 -0.72; O -2.05 -0.55 -1.49; La 0.38 -2.72 -0.40; O -1.13 -2.23 1.37; O 1.24 1.21 2.27; La -0.32 2.64 1.10; La -0.37 -0.40 2.82; O 1.03 -1.58 -2.45; O -1.96 1.30 2.18; La 2.18 0.62 -2.32; O -2.02 2.50 -0.54; O 2.42 -2.19 0.55; La 3.00 -0.19 1.79; La -3.21 -1.71 0.15; O 3.75 0.46 -0.30"}}, "cell 5": {"energy_above_the_free_gas_eV": {"r²SCAN+rVV10": -1.28, "rev-vdW-DF2": -1.11, "PBE0-D3(BJ)": -1.22, "r²SCAN": -1.02}, "r²SCAN+rVV10": {"zero-point_energy_above_the_free_gas's_eV": 0.07, "gas's_wavenumbers_per_cm": [140, 240, 320, 870, 1100, 1150, 1560, 2170, 2920], "gas's_bonds_Å": [1.006, 1.049], "nearest_contacts_Å": "H···O 1.47, H···O 1.64, H···La 2.55, H···La 2.68, H···La 2.73, O···La 2.88", "gas's_Bader_charge": -0.12, "from_its_centre_to_the_untouched_film's_nearest_atom_Å": 2.48, "film's_largest_move_Å": "O 0.26", "film's_strain_energy_eV": 0.29, "film's_bonds_changed": "none", "gas's_atoms_from_its_centre_Å": "O -0.06 -0.02 -0.02; H 0.21 0.53 0.83; H 0.75 -0.18 -0.58", "film's_atoms_within_4_Å_of_that_centre": "O 0.38 1.10 2.18; O 1.74 -0.33 -1.89; La -0.02 1.43 -2.40; La -2.67 -1.20 -0.24; O -2.46 0.86 -1.63; O -2.71 0.34 1.57; La -1.04 -0.56 3.00; O -1.27 -2.75 -1.38; La 2.97 -1.58 0.00; O -1.76 -2.45 1.66; O 3.34 0.88 0.63; La 0.59 -2.29 -2.72; La -2.89 2.33 0.45; O 2.60 -1.56 2.24; O 1.57 -3.34 -0.76; O 1.78 2.96 -1.60; La 2.67 0.67 2.86"}}}, "notes_on_the_results": {"doubts": ["The gas broke up or bonded to the film in 388 of the learned potential's 472 relaxations to a site, and in r²SCAN+rVV10's runs at 2 of 7 sites. Those runs are left out. Many starts force it into tight places, so that share isn't a likelihood. Such a reaction could hold it more tightly, or carry it through in another form.", "There is no value in cell 2. The learned potential found no site at which the gas that it was shown stays whole, so DFT had none to try.", "At cell 3's lowest site, the relaxation stopped at its limit, with forces of up to 0.03 eV/Å.", "At cell 4's lowest site, the film's relaxation with the gas taken out failed, so that energy may include a settling of the film's own.", "At cell 5's lowest site, the relaxation stopped at its limit, with forces of up to 0.04 eV/Å."]}, "run_times": ["r²SCAN+rVV10 relaxation and vibrations of the free gas, in VASP (3 atoms): 507 s on 16 vCPUs (Intel Xeon).", "single points in r²SCAN+rVV10, then rev-vdW-DF2, then r²SCAN, then PBE0-D3(BJ), in VASP, 10 runs (3 to 108 atoms): 158 to 14,137 s each on 16 vCPUs (AMD EPYC, Intel Xeon).", "r²SCAN+rVV10 relaxation of the film alone, in VASP, 5 runs (105 atoms): 457 to 2,039 s each on 16 vCPUs (AMD EPYC, Intel Xeon).", "the search for sites and paths with the learned potential PET-MAD-S 1.6, 5 runs (108 atoms): 304 to 1,030 s each on 16 vCPUs (AMD EPYC, Intel Xeon).", "r²SCAN+rVV10 relaxation of the gas at a site, in VASP, 7 runs (108 atoms): 670 to 2,715 s each on 16 vCPUs (AMD EPYC, Intel Xeon).", "single points in r²SCAN+rVV10, in VASP, 4 runs (105 atoms): 1,176 to 1,675 s each on 16 vCPUs (AMD EPYC, Intel Xeon).", "r²SCAN+rVV10 vibrations of the gas in the held film, in VASP, 4 runs (108 atoms): 2,750 to 4,326 s each on 16 vCPUs (AMD EPYC).", "a relaxation of the film alone, in VASP, with no result: 8,249 s on 16 vCPUs (AMD EPYC)."]}